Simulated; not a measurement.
{"material": "amorphous SiO₂/largely crystalline HfO₂ with an oxide layer of 75% Ta and 25% Cs", "family": "dipole layers between amorphous silica and largely crystalline hafnia", "design": {"dopant": "Ta", "codopant": "Cs", "share": 25}, "added_cations_1e14_per_cm2": {"Cs": 1.81, "Ta": 5.44}, "method": "Learned potentials made this structure. NEP89 quenched the two films, and PET-MAD relaxed them, and then, with every mass set to 25 u, melted the middle of the stack at 5000 K, held it at 3200 K for 4.5 ps, cooled it to 1400 K in 9 ps and then to 100 K, and relaxed it. r²SCAN at 500 eV (PAW, Γ point, dipole correction) then relaxed it for up to 12 steps, towards 0.12 eV/Å. Atoms tagged 0 stayed where the potentials put them, and those tagged 2 moved as one body. The undoped stacks' and crystalline oxides' values were calculated beforehand in the DFT code, with the same PAW files. A threshold shift is the vacuum step of a blank, which is the same stack with a layer of HfO₂, less this stack's.", "check_against_measurements": "This method missed its check: for six elements, differences between mean shifts were 0.32 V off, where 0.25 was allowed and predicting no change gives 0.44. That supports a large change's direction, and not its size. The other quantities are unchecked. No measured shift was compared for Cs.", "limits": "There is no silicon channel, gate metal or fixed charge, and the layer was put at the interface by hand. The potentials have no explicit long-range electrostatics. PET-MAD's energies favour large dipoles more than r²SCAN's do, so it probably exaggerates differences between layers. The slab's free faces can set its gap. The melt's height is fixed by an assumed volume for each oxide, which the added thickness mostly repeats.", "note": "This is one small glass. Its step scatters from glass to glass by 0.6 to 1.2 V, depending on the layer, so only the mean of many is a prediction. A state's shares are as the DFT code divides it among the atoms, and another division would give other shares.", "zero_of_the_shifts": "The blank only adds HfO₂ to HfO₂, which should shift nothing, yet its vacuum step lies 0.26 ± 0.05 V from that of the stack with no layer, for an unknown cause. So the zero of these shifts is unsure by about that much, and those from the blank were mostly more negative than the measured ones.", "threshold_shift_of_all_cells_V": {"mean": -0.837, "standard_error": 0.093, "cells": 128, "mean_from_the_stack_with_no_layer": -0.572}, "r2SCAN": {"vacuum_step_hafnia_less_silica_eV": -1.255, "slab_gap_eV": 3.909, "highest_filled_state_shares": {"O": 0.95, "Si": 0.0, "Hf": 0.05, "Ta": 0.0, "Cs": 0.0}, "lowest_empty_state_shares": {"O": 0.37, "Si": 0.0, "Hf": 0.11, "Ta": 0.52, "Cs": 0.0}, "threshold_shift_V": -0.04, "largest_force_left_eV_per_angstrom": 0.537, "dopants": {"Cs": {"effective_coordination_number": 8.54, "oxygen_bond_angstrom": 3.162, "share_of_its_oxygens_on_Si": 0.65, "share_of_its_oxygens_on_Hf": 0.3}, "Ta": {"effective_coordination_number": 4.77, "oxygen_bond_angstrom": 1.924, "share_of_its_oxygens_on_Si": 0.18, "share_of_its_oxygens_on_Hf": 0.71}}, "Si_O_Si_bridges": 45, "oxygens_on_one_Si": 7, "O_O_bonds": 0}, "structure_from_the_learned_potentials": {"cell_angstrom": [10.5, 10.5, 30.0], "elements": "O O Si O O O O Si O O O Si O O O Si O Si Si O O O O O O O Si O Si Si O O O Si O O Si O Si O Si O O O O Si O O Si O Si O O O O Si O O Si O O Si Si O O Si Si O Si Si O O O O Hf O O O O O O O O O Hf Hf O Hf Hf O O Hf O Hf O O O Hf O Hf Hf O O O O O O Hf Hf O O O Hf Hf O O Hf O Hf O O Hf O O O Hf O O O O Hf Hf O Hf O O O Hf O O O O Hf Hf Ta O O O O O O O O Ta Ta O O O Cs Ta Ta O Ta Cs O O O O", "tags": "100010011000011001001011001001101010111110011001111100111000010011110011221211122212221211122112112121212221221112121211222212211112221121112121111111111111111111111111", "positions_angstrom": [[6.463, 9.067, 9.91], [10.329, 9.98, 5.533], [3.38, 1.358, 6.236], [6.757, 5.049, 8.43], [0.822, 9.341, 9.957], [6.169, 8.656, 5.732], [4.841, 9.188, 7.915], [3.809, 9.053, 11.91], [5.168, 3.664, 13.054], [3.032, 5.545, 5.308], [8.821, 7.913, 5.609], [7.364, 7.682, 6.276], [7.902, 3.769, 6.461], [8.746, 7.514, 10.159], [3.16, 1.936, 10.518], [0.332, 0.782, 6.351], [10.494, 8.426, 7.641], [4.183, 2.056, 9.253], [10.331, 9.633, 8.73], [9.469, 2.91, 8.457], [9.376, 4.1, 10.922], [4.723, 3.605, 9.057], [5.862, 5.783, 10.757], [5.377, 0.945, 9.43], [10.488, 4.592, 6.753], [1.016, 7.548, 5.342], [10.27, 3.46, 9.76], [3.54, 8.05, 5.97], [9.413, 3.357, 6.896], [6.041, 6.858, 12.048], [10.359, 4.216, 13.499], [0.295, 0.471, 7.955], [0.632, 2.29, 10.421], [10.304, 8.426, 6.011], [4.644, 7.685, 12.041], [1.853, 0.997, 5.915], [0.916, 9.415, 11.564], [7.288, 7.908, 12.104], [5.443, 0.376, 13.923], [6.441, 9.702, 14.461], [1.81, 1.904, 11.473], [9.912, 2.078, 6.029], [6.963, 6.157, 5.972], [6.558, 3.259, 10.797], [0.819, 4.633, 9.227], [3.625, 4.202, 6.074], [1.872, 6.428, 7.473], [2.235, 8.606, 12.122], [7.839, 8.524, 9.266], [3.92, 9.526, 10.369], [6.01, 4.43, 9.78], [1.284, 0.436, 12.018], [3.558, 1.579, 7.843], [3.666, 2.724, 5.384], [6.33, 1.419, 12.987], [5.153, 9.836, 9.365], [4.305, 10.177, 12.952], [4.324, 0.111, 5.769], [2.386, 6.914, 5.989], [5.187, 4.408, 6.441], [7.48, 7.823, 7.875], [8.859, 7.602, 11.805], [4.714, 9.126, 6.314], [2.556, 3.998, 7.297], [9.878, 8.095, 17.333], [9.161, 4.526, 12.49], [6.466, 2.982, 12.44], [2.003, 2.907, 12.702], [6.7, 4.818, 6.818], [1.29, 4.928, 7.709], [10.052, 8.705, 12.119], [8.778, 9.84, 9.105], [6.369, 5.744, 24.628], [1.119, 8.498, 22.868], [5.214, 4.928, 14.653], [1.111, 5.77, 22.676], [9.515, 2.46, 17.514], [8.936, 8.24, 14.501], [6.32, 7.25, 21.011], [4.623, 8.5, 22.856], [4.622, 0.524, 22.671], [6.37, 0.494, 24.623], [3.198, 4.618, 14.618], [2.867, 5.745, 24.622], [9.872, 9.618, 23.165], [8.117, 1.781, 24.26], [2.851, 7.052, 20.605], [8.118, 7.03, 24.258], [3.082, 5.613, 16.805], [0.958, 9.886, 18.875], [6.518, 4.539, 16.132], [4.619, 1.782, 24.254], [4.618, 3.248, 22.865], [7.834, 5.809, 20.516], [7.794, 2.191, 19.384], [9.869, 8.182, 24.692], [6.211, 10.122, 17.864], [9.976, 3.289, 19.322], [6.367, 8.185, 24.68], [4.735, 6.084, 20.43], [4.619, 7.034, 24.249], [8.815, 5.088, 18.642], [6.367, 2.935, 24.689], [2.887, 4.426, 20.953], [1.115, 3.245, 22.865], [9.866, 5.74, 24.628], [8.125, 8.494, 22.867], [1.105, 0.584, 20.565], [9.864, 4.364, 23.158], [9.866, 2.933, 24.685], [6.603, 9.977, 20.873], [2.658, 9.827, 20.844], [8.23, 0.738, 20.668], [2.866, 4.366, 23.158], [9.885, 9.834, 20.989], [2.872, 8.184, 24.679], [3.094, 3.361, 18.939], [9.872, 0.492, 24.637], [0.082, 6.118, 17.435], [6.306, 4.624, 21.043], [2.866, 2.934, 24.685], [2.872, 9.617, 23.154], [8.124, 0.519, 22.68], [4.62, 5.77, 22.672], [6.139, 6.142, 13.457], [1.117, 1.781, 24.257], [2.873, 0.493, 24.622], [9.024, 5.78, 16.254], [8.629, 0.018, 16.235], [3.488, 9.982, 17.686], [2.764, 8.592, 19.107], [6.369, 4.366, 23.159], [8.115, 3.241, 22.865], [1.116, 7.032, 24.256], [9.828, 4.731, 20.974], [1.442, 2.244, 19.457], [8.116, 5.769, 22.676], [1.336, 5.744, 20.627], [2.035, 7.184, 17.67], [2.963, 3.61, 17.055], [1.114, 0.523, 22.676], [4.415, 1.907, 18.644], [6.376, 9.617, 23.154], [6.514, 8.626, 19.429], [4.824, 0.728, 17.246], [0.378, 7.28, 19.693], [9.915, 1.902, 20.814], [8.349, 7.717, 19.682], [4.647, 0.868, 15.271], [4.58, 6.39, 15.897], [0.976, 4.72, 18.828], [7.125, 7.631, 16.857], [6.467, 5.964, 18.881], [1.448, 3.76, 14.496], [7.412, 5.738, 17.202], [1.176, 2.27, 15.343], [7.84, 3.711, 12.985], [6.518, 1.947, 16.81], [1.184, 9.872, 15.42], [8.038, 1.315, 17.571], [9.876, 8.762, 19.061], [3.916, 5.247, 18.719], [7.78, 8.953, 15.583], [2.657, 5.53, 11.376], [9.16, 6.149, 12.405], [4.663, 7.975, 19.168], [1.129, 5.288, 15.953], [8.514, 10.236, 18.866]]}, "structure_after_r2SCAN": {"cell_angstrom": [10.5, 10.5, 30.0], "elements": "O O Si O O O O Si O O O Si O O O Si O Si Si O O O O O O O Si O Si Si O O O Si O O Si O Si O Si O O O O Si O O Si O Si O O O O Si O O Si O O Si Si O O Si Si O Si Si O O O O Hf O O O O O O O O O Hf Hf O Hf Hf O O Hf O Hf O O O Hf O Hf Hf O O O O O O Hf Hf O O O Hf Hf O O Hf O Hf O O Hf O O O Hf O O O O Hf Hf O Hf O O O Hf O O O O Hf Hf Ta O O O O O O O O Ta Ta O O O Cs Ta Ta O Ta Cs O O O O", "tags": "100010011000011001001011001001101010111110011001111100111000010011110011221211122212221211122112112121212221221112121211222212211112221121112121111111111111111111111111", "positions_angstrom": [[6.454, 9.094, 9.903], [10.329, 9.98, 5.533], [3.38, 1.358, 6.236], [6.757, 5.049, 8.43], [0.863, 9.334, 9.908], [6.169, 8.656, 5.732], [4.841, 9.188, 7.915], [3.728, 8.898, 11.732], [5.113, 3.464, 12.785], [3.032, 5.545, 5.308], [8.821, 7.913, 5.609], [7.364, 7.682, 6.276], [7.902, 3.769, 6.461], [8.667, 7.565, 10.355], [3.093, 1.956, 10.473], [0.332, 0.782, 6.351], [10.494, 8.426, 7.641], [4.161, 2.059, 9.252], [10.331, 9.633, 8.73], [9.469, 2.91, 8.457], [9.266, 4.188, 10.816], [4.723, 3.605, 9.057], [5.816, 5.658, 10.733], [5.315, 0.927, 9.492], [10.488, 4.592, 6.753], [1.016, 7.548, 5.342], [10.237, 3.485, 9.762], [3.54, 8.05, 5.97], [9.413, 3.357, 6.896], [5.918, 6.749, 11.974], [10.37, 4.106, 13.283], [0.295, 0.471, 7.955], [0.557, 2.364, 10.556], [10.304, 8.426, 6.011], [4.48, 7.499, 11.922], [1.853, 0.997, 5.915], [0.893, 9.384, 11.507], [7.047, 7.863, 12.057], [5.303, 0.292, 13.686], [6.201, 9.623, 14.396], [1.799, 1.876, 11.482], [9.912, 2.078, 6.029], [6.963, 6.157, 5.972], [6.645, 3.148, 10.654], [0.82, 4.612, 9.217], [3.625, 4.202, 6.074], [1.872, 6.428, 7.473], [2.174, 8.513, 12.05], [7.841, 8.486, 9.323], [3.828, 9.381, 10.207], [6.027, 4.371, 9.739], [1.306, 0.393, 11.973], [3.558, 1.579, 7.843], [3.666, 2.724, 5.384], [6.328, 1.285, 12.851], [5.137, 9.816, 9.356], [4.295, 10.073, 12.647], [4.324, 0.111, 5.769], [2.386, 6.914, 5.989], [5.187, 4.408, 6.441], [7.48, 7.823, 7.875], [8.71, 7.683, 12.114], [4.714, 9.126, 6.314], [2.556, 3.998, 7.297], [9.434, 8.254, 16.733], [9.084, 4.508, 12.411], [6.494, 2.833, 12.271], [2.113, 2.79, 12.77], [6.7, 4.818, 6.818], [1.29, 4.928, 7.709], [10.063, 8.732, 12.099], [8.782, 9.809, 9.106], [5.897, 5.686, 24.077], [0.647, 8.44, 22.317], [5.108, 4.647, 14.387], [0.639, 5.713, 22.126], [9.066, 2.52, 16.95], [8.543, 8.168, 13.88], [5.899, 7.212, 20.533], [4.151, 8.442, 22.305], [4.15, 0.467, 22.12], [5.898, 0.436, 24.073], [3.103, 4.858, 14.356], [2.395, 5.688, 24.071], [9.4, 9.56, 22.614], [7.646, 1.723, 23.71], [2.389, 7.003, 20.118], [7.646, 6.972, 23.707], [2.916, 5.726, 16.343], [0.557, 9.87, 18.366], [6.495, 4.228, 15.751], [4.147, 1.725, 23.704], [4.146, 3.191, 22.315], [7.393, 5.768, 20.008], [7.326, 2.149, 18.807], [9.397, 8.125, 24.142], [5.813, 10.199, 17.558], [9.473, 3.279, 18.781], [5.895, 8.128, 24.129], [4.312, 6.075, 19.959], [4.147, 6.977, 23.699], [8.255, 5.006, 18.137], [5.895, 2.878, 24.138], [2.337, 4.337, 20.389], [0.643, 3.188, 22.314], [9.394, 5.683, 24.077], [7.653, 8.437, 22.317], [0.624, 0.584, 20.035], [9.392, 4.307, 22.607], [9.394, 2.876, 24.135], [6.214, 9.852, 20.291], [2.189, 9.813, 20.347], [7.722, 0.681, 20.104], [2.394, 4.308, 22.607], [9.438, 9.786, 20.434], [2.4, 8.127, 24.128], [2.527, 3.371, 18.366], [9.4, 0.435, 24.086], [-0.276, 6.194, 16.887], [5.842, 4.579, 20.49], [2.395, 2.877, 24.134], [2.4, 9.56, 22.603], [7.653, 0.462, 22.129], [4.148, 5.712, 22.122], [5.988, 6.014, 13.388], [0.645, 1.724, 23.706], [2.402, 0.436, 24.071], [8.526, 6.061, 15.838], [8.345, 0.032, 15.72], [3.102, 9.926, 17.24], [2.315, 8.572, 18.655], [5.897, 4.309, 22.609], [7.644, 3.184, 22.314], [0.644, 6.974, 23.706], [9.379, 4.718, 20.429], [0.939, 2.22, 18.884], [7.644, 5.712, 22.125], [0.865, 5.712, 20.086], [1.74, 7.255, 17.05], [2.454, 3.709, 16.429], [0.643, 0.465, 22.125], [3.897, 1.981, 18.08], [5.904, 9.56, 22.604], [6.088, 8.456, 18.802], [4.422, 0.687, 16.816], [0.057, 7.257, 18.974], [9.426, 1.861, 20.26], [8.015, 7.662, 19.213], [4.262, 0.803, 14.855], [4.841, 6.098, 15.919], [0.502, 4.711, 18.266], [6.732, 7.825, 16.67], [6.005, 6.075, 18.434], [1.344, 3.64, 14.433], [6.874, 5.74, 16.725], [0.772, 2.159, 15.155], [7.802, 3.604, 12.898], [6.086, 1.835, 16.209], [0.978, 9.877, 14.988], [7.632, 1.339, 17.019], [9.444, 8.782, 18.542], [3.47, 5.191, 18.238], [7.655, 8.847, 15.302], [2.511, 5.462, 11.362], [9.001, 6.105, 12.467], [4.199, 7.914, 18.692], [0.816, 5.38, 15.5], [8.197, 10.276, 18.285]]}, "run_times": ["melt and quench of 2 cells with the learned potential PET-MAD, 64 runs (168 atoms): 2,110 to 6,771 s each on 4 vCPUs (AMD EPYC, Intel Xeon).", "r²SCAN relaxation, 128 runs (168 atoms): 144 to 1,174 s each on 16 vCPUs (AMD EPYC, Intel Xeon).", "HSE06 single point, 4 runs (168 atoms): 467 to 1,101 s each on 16 vCPUs (AMD EPYC)."]}